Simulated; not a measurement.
{"formula": "YNi2SbO6", "space_group": "R3", "property": "relaxed structure and formation energy", "method": {"name": "r²SCAN+U (U = 2.4 eV on Ni)", "program": "dft", "known_error": "On oxides and halides with a U in our tests, it missed measured formation enthalpies by 0.03 eV per atom and volumes by 1% on average. Its competing phases and elements may have used any of our builds. Put on one zero, their energies agreed within 0.13 meV per atom in nine of ten, but about one magnetic run in fifty ended in another state."}, "notes": ["A learned potential took the relaxation's first steps, and DFT finished it. No distortion of lower symmetry was looked for, except any that an order of spins or orbitals brings, so the crystal may be unstable against one.", "The values with spin–orbit coupling rest on a further run, with no atom moved and the spins started along c. All the others leave it out.", "The hull is built from a list of measured and predicted phases of these elements, in the same method. Most of those were relaxed by a learned potential and then loosely by DFT, which in a few left the potential's cell as it was.", "The energies of the metals with a U, and of O₂, F₂ and Cl₂, each have a shift that is fitted to measured formation enthalpies.", "A label such as Ni1 counts that element's sites, in the structure's order.", "Our list of phases has no other structure of this formula, so none was compared.", "In our tests on oxides of divalent Mn or Ni, the gap in r²SCAN with a U was mostly too narrow, by up to 1.8 eV.", "r²SCAN+U can choose the wrong magnetic order, or give one to a crystal that really has none."], "values": {"formation_energy_eV_per_atom": -2.091, "energy_above_hull_meV_per_atom": 39, "band_gap_eV": 3.23, "gap_is_direct": false, "least_direct_gap_eV": 3.33, "density_g_per_cm3": 6.11, "volume_Å3_per_atom": 11.53, "magnetic_order": "ferrimagnetic", "kind_of_order_is_decided_in_this_method": true, "net_moment_μB_per_formula_unit": 0.0, "formation_energy_with_spin_orbit_eV_per_atom": -2.087, "band_gap_with_spin_orbit_eV": 3.23, "dimensions_of_bonding": 3, "is_polar": true, "nearest_neighbours_Å": {"Sb–O": 1.98, "Ni–O": 2.03, "Y–O": 2.19}, "neighbours": {"Y": "6 O (3 at 2.19 and 3 at 2.35 Å) [YO₆ octahedron, angles 77 to 105°]", "Ni1": "6 O (3 at 2.03 and 3 at 2.15 Å) [NiO₆ octahedron, angles 80 to 100°]", "Ni2": "6 O (3 at 2.08 and 3 at 2.16 Å) [NiO₆ octahedron, angles 75 to 100°]", "Sb": "6 O (3 at 1.98 and 3 at 2.02 Å) [SbO₆ octahedron, angles 81 to 100°]", "O1": "1 Sb at 1.98 Å, 2 Ni at 2.08 and 2.15 Å and 1 Y at 2.35 Å", "O2": "1 Sb at 2.02 Å, 2 Ni at 2.03 and 2.16 Å and 1 Y at 2.19 Å"}, "shortest_distances_of_other_pairs_Å": {"Ni–Sb": 2.88, "Y–Ni": 2.96, "Y–Sb": 3.77, "Ni–Ni": 3.81}, "lowest_mixture_of_other_formulas": [{"formula": "YSbO4", "space_group": "P-1", "share_of_atoms": 0.6, "formation_energy_eV_per_atom": -2.728, "structure_is_from": "the Materials Project"}, {"formula": "NiO", "space_group": "Fm-3m", "share_of_atoms": 0.4, "formation_energy_eV_per_atom": -1.234, "structure_is_from": "the Materials Project"}], "energy_above_that_mixture_meV_per_atom": 39}, "structure": {"cell": {"a": 5.279, "c": 14.329}, "sites": [["Y", "3a", 0, 0, 0], ["Ni", "3a", 0, 0, 0.2065], ["Ni", "3a", 0, 0, 0.7131], ["Sb", "3a", 0, 0, 0.5122], ["O", "9b", 0.0075, 0.3516, 0.7807], ["O", "9b", 0.0625, 0.6958, 0.2723]], "relaxed_in": "r²SCAN+U (U = 2.4 eV on Ni)", "before_relaxation": {"source": "a calculated one from the Alexandria database", "space_group": "R3", "cell": {"a": 5.337, "c": 14.462}, "sites": [["Y", "3a", 0, 0, 0], ["Ni", "3a", 0, 0, 0.2078], ["Ni", "3a", 0, 0, 0.7142], ["Sb", "3a", 0, 0, 0.5122], ["O", "9b", 0.0085, 0.353, 0.7803], ["O", "9b", 0.0607, 0.6935, 0.2721]]}}, "notes_on_the_results": {"notes": ["Through its 6 O, Y shares a face with 1 Ni, edges with 3 Ni, and corners with 3 Ni and 6 Sb. Through its 6 O, Ni1 shares a face with 1 Y, edges with 3 Sb, and corners with 3 Y and 6 Ni (Ni–O–Ni 129 to 140°). Through its 6 O, Ni2 shares a face with 1 Sb, edges with 3 Y, and corners with 6 Ni (Ni–O–Ni 129 to 140°) and 3 Sb. Through its 6 O, Sb shares a face with 1 Ni, edges with 3 Ni, and corners with 6 Y and 3 Ni.", "The formation energy is relative to hcp Y (ferromagnetic in r²SCAN, unlike the real metal; the moments lower that metal by about 40 meV per Y atom), Ni's fitted energy, rhombohedral Sb and O₂'s fitted energy.", "Its opposed Ni moments are equal, as in an antiferromagnet, and it counts as ferrimagnetic only because no symmetry relates their sites.", "Occupations of the d shells' natural orbitals, out of 1 for each spin, with U = 2.4 eV on Ni: Ni1, majority 1.00 × 2, 0.99 × 3 and minority 1.00 × 2, 0.99, 0.15 × 2; Ni2, majority 1.00 × 3, 0.99 × 2 and minority 0.99 × 3, 0.15 × 2.", "The band gap runs from the top of the valence bands at a point near k = (0.54, −0.17, 0.62) in the spin of the positive moments to the bottom of the conduction bands at Γ in the other. The least direct gap within one spin lies at Γ. Here k is in the reciprocal axes of the conventional cell."]}, "run_times": {"relaxation_and_ground_state": ["The learned potential PET-OMat, first guess at the structure, which DFT may not use (10 atoms): 10 s on 4 vCPUs (Intel Xeon).", "r²SCAN+U single point, 10 runs: from 8 s (10 atoms, 98 k-points, light settings) to 33 s (10 atoms, 7×7×7 k-mesh, spin-polarised) on 4 vCPUs (AMD EPYC), summing to 2.6 min.", "r²SCAN+U single point, 4 runs (20 atoms, spin-polarised, light settings): from 12 s (54 k-points) to 16 s (64 k-points) on 16 vCPUs (AMD EPYC), summing to 53 s.", "r²SCAN+U relaxation, 3 runs (spin-polarised): from 10 s (10 atoms, 98 k-points, 6 steps) to 13 s (20 atoms, 49 k-points, 5 steps) on 16 vCPUs (AMD EPYC), summing to 33 s.", "r²SCAN+U single point with band energies, 2 runs (10 atoms, 7×7×7 k-mesh, spin-polarised): 11 s (bands at 18 k-points) and 14 s (bands at 92 k-points) on 16 vCPUs (AMD EPYC).", "r²SCAN+U single point with band energies (10 atoms, 4×4×4 k-mesh, bands at 13 k-points, spin-polarised): 13 s on 4 vCPUs (AMD EPYC).", "r²SCAN+U+SOC single point with band energies (10 atoms, 4×4×4 k-mesh, bands at 13 k-points): 87 s on 4 vCPUs (AMD EPYC).", "Together these used 47 vCPU-minutes."]}}